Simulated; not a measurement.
{"formula": "SiP", "space_group": "Cmc2_1", "property": "self-trapping of a carrier as a small polaron", "of": {"carrier": "electron"}, "method": {"name": "r²SCAN+rVV10 supercell at one k-point, searched from several distortions in PBEsol, with the carrier's self-interaction avoided by taking its energy from an orbital of the distorted, neutral cell and its forces from a run with a twentieth of it", "program": "VASP 6.6.1, with our DFT code for the permittivities", "known_error": "In 34 cases in oxides and halides, of which only three were free holes, it agreed with measurement on whether a carrier traps itself."}, "notes": ["A starting distortion around a single atom was calculated for Si, and for no other element.", "Only a few of the crystal's bonds and sites were distorted, so a trap elsewhere isn't ruled out.", "The remaining notes are on the crystal's structure and ground state.", "The gap in r²SCAN+rVV10 is typically 20 to 30% too narrow, by our tests."], "structure": {"cell": {"a": 3.518, "b": 20.508, "c": 13.829}, "sites": [["Si", "4a", 0, 0.0599, 0], ["Si", "4a", 0, 0.1707, 0.0416], ["Si", "4a", 0, 0.202, 0.6129], ["Si", "4a", 0, 0.205, 0.4438], ["Si", "4a", 0, 0.4326, 0.9288], ["Si", "4a", 0, 0.4356, 0.0981], ["P", "4a", 0, 0.0004, 0.6401], ["P", "4a", 0, 0.1138, 0.3521], ["P", "4a", 0, 0.2311, 0.9018], ["P", "4a", 0, 0.3106, 0.6423], ["P", "4a", 0, 0.3444, 0.1897], ["P", "4a", 0, 0.4589, 0.3993]], "relaxed_in": "r²SCAN+rVV10", "starting_structure": "a measured one from the Crystallography Open Database"}, "values": {"trapping_energy_eV": 0.0}, "ground_state": {"method": "r²SCAN+rVV10", "program": "our DFT code", "energy_above_hull_meV_per_atom": 0, "magnetic_order": "none"}, "notes_on_the_results": {"notes": ["The supercell has 72 atoms, and its images lie 10.6 Å apart. In that cell, at one mean-value k-point, away from Γ, VASP relaxed two starting distortions with PBEsol, in which none bound the electron, and then the likeliest of them with r²SCAN+rVV10. In r²SCAN+rVV10, at that k-point, the undistorted cell's lowest empty orbital is 53% on P and 47% on Si, counting only what lies within spheres about the atoms, which would miss much of it if it is s-like.", "No self-trapped electron was found. From the likeliest starting structure it spread too far to count as localised in both functionals, even when the forces that it exerts on the atoms were artificially increased. So the trapping energy is given as 0. A large polaron, wider than the cell, isn't ruled out."]}, "run_times": {"this_property": ["Our DFT code, r²SCAN single point (24 atoms, 20 k-points): 20 s on 4 vCPUs (AMD EPYC).", "Our DFT code, r²SCAN single point (24 atoms, 135 k-points): 18 s on 16 vCPUs (AMD EPYC).", "Our DFT code, r²SCAN single point with band energies, 3 runs (24 atoms, 20 k-points): from 9 s (bands at 15 k-points) to 26 s (bands at 67 k-points) on 16 vCPUs (AMD EPYC), summing to 50 s.", "Our DFT code, r²SCAN DFPT Γ-point phonons, permittivity and Born charges with their ground state (24 atoms, 40 k-points, further k-points of its own for the field's response): 2.0 min on 16 vCPUs (AMD EPYC)."]}}